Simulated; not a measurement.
{"formula": "La6P3TeSe2", "space_group": "C2/m", "property": "optical response and colour of a metal", "method": {"name": "r²SCAN+rVV10", "program": "dft", "known_error": "In our tests on 21 metals, its reflectance near 633 nm missed the measured one by 4 percentage points in the median, but by 19 to 28 in copper, TiN and AuAl₂, and in an earlier test by 38 in VN."}, "notes": ["The spectrum is that of independent particles, without local fields or spin–orbit coupling. The free electrons' damping isn't calculated, but taken as 0.1 eV. The transitions between bands are smeared by 0.1 eV, and their lifetimes, which would smooth peaks and dips, are left out.", "A reflectance is a flat surface's at normal incidence, and the colour is that of its mirror reflection in daylight. They and ε are means over polarisations. The film is free-standing and has that mean ε, and the sunlight is AM1.5G. The sphere is far smaller than the wavelength, and a value for a range is a mean over photon energy. The dip is the lowest clear local minimum from 390 to 750 nm, and its place is only rough.", "r²SCAN+rVV10 misplaces the f levels of La, so the transitions from or to them are unreliable.", "The lowest plasmon is taken as the first energy at which ε₁ rises through zero with an ε₂ under 2, or under 5 if that zero is sharp. The strongest peak of energy loss can lie far higher."], "values": {"unscreened_plasma_energy_of_free_electrons_eV": 3.55, "least_unscreened_plasma_energy_over_polarisations_eV": 3.17, "polarisation_of_plasmon_and_onset": "in the direction in which the crystal conducts best", "lowest_plasmon_eV": 1.5, "interband_onset_eV": null, "width_of_clear_window_above_plasmon_eV": 0.53, "reflectance_percent": {"450 nm": 28, "550 nm": 24, "633 nm": 16, "650 nm": 14}, "permittivity_at_633_nm": {"ε1": 5.1, "ε2": 1.1}, "dip_in_reflectance": {"wavelength_nm": 410, "reflectance_percent": 25}, "interband_ε2": {"0.5 eV": 6.4, "0.75 eV": 10, "1 eV": 3.7, "1.25 eV": 1.6, "1.5 eV": 0.92, "2 eV": 0.98, "3 eV": 4.8, "5 eV": 8.3}, "colour_CIELAB": {"L*": 55, "a*": -9, "b*": -8, "C*": 12}, "sunlight_absorbed_by_an_opaque_piece_percent": 61, "daylight_through_a_10_nm_film_percent": 70, "width_of_hyperbolic_range_eV": 0.0, "absorption_of_a_small_sphere_in_water_um2_per_um3": {"400 to 700 nm": 8.0, "700 to 1350 nm": 21}, "mean_interband_ε2_from_800_to_2500_nm": 4.4}, "structure": {"cell": {"a": 18.98, "b": 4.301, "c": 8.736, "beta": 104.36}, "sites": [["La", "4i", 0.163, 0, 0.092], ["La", "4i", 0.1743, 0, 0.5761], ["La", "4i", 0.4968, 0, 0.7702], ["P", "2a", 0, 0, 0], ["P", "4i", 0.3342, 0, 0.6681], ["Te", "2c", 0, 0, 0.5], ["Se", "4i", 0.3324, 0, 0.1659]], "relaxed_in": "r²SCAN+rVV10", "starting_structure": "a calculated one from the Alexandria database"}, "ground_state": {"method": "r²SCAN+rVV10", "program": "dft", "energy_above_hull_meV_per_atom": 11, "magnetic_order": "none"}, "notes_on_the_results": {"notes": ["The free electrons' plasma energy is 3.55 eV (3.7 at 42° from a, 3.7 along b and 3.2 at 27° from c). The plasmon is given for light polarised in the direction in which the crystal conducts best. With the transitions between bands, the lowest plasmon lies at 1.50 eV, where that polarisation's ε₁ rises through zero and ε₂, with the free electrons' part, is 0.93.", "Up to 8 eV, the mean ε₂ of the transitions between bands has local peaks of 5.9 at 2.7 eV and 9.4 at 4.3 eV. For light polarised in the direction in which the crystal conducts best, the ε₂ of the transitions between bands is already over 1 at 0.3 eV, the lowest energy that is looked at, so no onset is given. But it falls under 1 higher up. Counting only energies below 5 eV, it stays there longest from 1.20 eV, and that stretch ends at 2.03 eV. It stays under 1 from the plasmon up to 2.03 eV, which is a clear window of 0.53 eV.", "Between 0.5 and 5 eV, a small sphere of it in water absorbs with its most prominent peak at 1.30 eV, where its cross-section for each volume is 80 μm² per μm³ and ε is −3.4 + 1.4i for the polarisation that absorbs most. The sphere's plasmon needs ε₁ near −3.5 and a small ε₂.", "From 6.53 eV to 6.88 eV, ε₁ is negative for one polarisation and positive for another. But to count as hyperbolic it has to be larger in size than ε₂ in both, and no such range is 0.05 eV wide. Within that stretch it comes nearest at 6.77 eV, where ε is −0.83 + 8.1i at 50° from a and 0.84 + 8.1i at 36° from c."]}, "run_times": {"this_property": ["r²SCAN+rVV10 single point with independent-particle optics (12 atoms, 200 k-points, 100-point k-mesh for the optics, 232 bands, k·p interpolation between the k-points): 1.8 min on 16 vCPUs (AMD EPYC)."]}}